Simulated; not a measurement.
{"formula": "Tl2TeBr6", "space_group": "P4/mnc", "property": "the band gap in LAK, TASK, mTASK or HLE17, semilocal stand-ins for a hybrid", "method": {"name": "a meta-GGA made for gaps, starting from the crystal as relaxed in r²SCAN+rVV10", "program": "VASP 6.6.1", "settings": {"functional": "LAK"}, "run_in": "LAK", "in_general": "Each meta-GGA is self-consistent on the ground state's structure and magnetic order, without spin–orbit coupling. Against measured gaps, our mean signed errors for s–p semiconductors and for insulators over 4.5 eV were: TASK +0.1 and −0.5 eV, mTASK +0.4 and +0.5, LAK −0.2 and −2.4, HLE17 −0.3 and −1.7, and r²SCAN −0.6 and −2.5. All were low for oxides with empty d shells, and TASK averaged −0.7 in oxides and fluorides. VASP gives the levels, and our own scripts find the band edges. Any check in GPAW calls Libxc through a wrapper of our own for LAK and HLE17, and makes some of its PAW files afresh."}, "structure": {"cell": {"a": 7.28, "c": 10.987}, "sites": [["Tl", "4d", 0, 0.5, 0.25], ["Te", "2a", 0, 0, 0], ["Br", "4e", 0, 0, 0.2476], ["Br", "8h", 0.2052, 0.3097, 0]], "relaxed_in": "r²SCAN+rVV10", "starting_structure": "a measured one from the Crystallography Open Database"}, "values": {"band_gap_in_LAK_in_eV": 2.29, "excess_of_the_least_direct_gap_over_the_band_gap_in_LAK_in_eV": 0.21}, "notes_on_the_results": {"notes": ["Band gap in LAK, by VASP, on the structure that r²SCAN+rVV10 gave: 2.29 eV, indirect, from M to R. The least direct gap is 2.50 eV, at R.", "Band gap in r²SCAN+rVV10 itself, by our DFT code in the ground state: 2.21 eV, indirect, from M to R."]}, "run_times": {"this_calculation": ["VASP, LAK ground state and band-edge search (18 atoms, 36 k-points): 10 min on 16 vCPUs (Intel Xeon)."]}}